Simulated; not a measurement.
{"formula": "Ca3IrZn", "space_group": "P2_1/c", "property": "Bader charges", "method": {"name": "r²SCAN, with Bader's analysis of the density", "program": "our DFT code", "known_error": "In our tests on over 100 crystals, our DFT code's and VASP's mean charges of an element differed by 0.01 e in the median, and by about 0.3 e at most, in perchlorates, where our DFT code's match a calculation with all the electrons."}, "notes": ["A Bader charge is not an oxidation state: in a salt it's usually smaller, and in an alloy it also counts how the atoms share the space.", "Our own script averages the atoms' charges, and gives any maximum of the density on a bond between two like atoms of a non-metal or metalloid to those atoms.", "Electrons between the atoms, as in an electride, count as an atom's unless the density has a maximum there.", "The values leave out spin–orbit coupling."], "values": {"mean_charges_e": {"Ca": 1.24, "Ir": -2.59, "Zn": -1.13}, "mean_basin_volumes_Å3": {"Ca": 16.7, "Ir": 42.8, "Zn": 37.9}}, "structure": {"cell": {"a": 6.774, "b": 7.729, "c": 10.005, "beta": 92.3}, "sites": [["Ca", "4e", 0.1663, 0.1379, 0.4139], ["Ca", "4e", 0.2044, 0.5417, 0.6085], ["Ca", "4e", 0.2844, 0.5156, 0.2259], ["Ir", "4e", 0.0566, 0.7297, 0.8548], ["Zn", "4e", 0.4085, 0.6944, 0.9316]], "relaxed_in": "r²SCAN", "starting_structure": "a calculated one from the Alexandria database"}, "ground_state": {"method": "r²SCAN", "program": "our DFT code", "energy_above_hull_meV_per_atom": 46, "magnetic_order": "none"}, "run_times": {"this_property": ["Our DFT code, r²SCAN single point with Bader charges (20 atoms, 180 k-points): 28 s on 16 vCPUs (AMD EPYC)."]}}